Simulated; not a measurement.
{"formula": "ZnIn2S4", "space_group": "Fd-3m", "property": "Seebeck coefficient against doping and temperature", "of": {"carriers": "electrons"}, "method": {"name": "Boltzmann equation at a constant relaxation time, on r²SCAN's bands with spin–orbit coupling", "program": "The DFT code and BoltzTraP2 26.3.1"}, "notes": ["BoltzTraP2 interpolated the bands from 161 k-points that symmetry leaves distinct, and misses further points near the edges by about 2 meV.", "Each mass is that of one parabolic band with as many electrons and the same conductivity or Seebeck coefficient.", "While one sign of carrier conducts, the coefficient depends on how the relaxation time changes with energy, and not on its length. The second set of values has scattering in proportion to the density of states, which in doped crystals missed measurements by more, nearly always falling short, and sometimes had the wrong sign.", "Doping only moves the Fermi level in the static crystal's bands, which is crude at 10²¹ per cm³. Phonon drag and polarons are left out, and whether the crystal can be so doped or so heated isn't calculated.", "The remaining notes are on the crystal's structure and ground state.", "The gap in r²SCAN is typically 20 to 30% too narrow, by our tests."], "caution": "Some of these results are doubtful; see the notes after them.", "structure": {"origin_choice": 2, "cell": {"a": 10.641}, "sites": [["Zn", "8a", 0.125, 0.125, 0.125], ["In", "16d", 0.5, 0.5, 0.5], ["S", "32e", 0.254, 0.254, 0.254]], "relaxed_in": "r²SCAN", "starting_structure": "a calculated one from the Materials Project"}, "values": {"net_doping_per_cm3": [1e+18, 1e+19, 1e+20, 1e+21], "seebeck_coefficient_microvolt_per_K": {"300 K": [-255, -95, -82, null], "600 K": [-382, -213, -144, null], "900 K": [-507, -324, -197, null]}, "seebeck_coefficient_with_scattering_by_density_of_states_microvolt_per_K": {"300 K": [-204, -50, 32, null], "600 K": [-290, -106, 18, null], "900 K": [-362, -172, -26, null]}, "conductivity_over_relaxation_time_1e18_per_ohm_m_s": {"300 K": [0.18, 1.6, 8.6, null], "600 K": [0.14, 1.3, 8.4, null], "900 K": [0.11, 1.0, 8.1, null]}, "fermi_level_above_the_conduction_band_bottom_eV": {"300 K": [-0.01, 0.1, 0.26, null], "600 K": [-0.09, 0.05, 0.23, null], "900 K": [-0.21, -0.03, 0.19, null]}, "conductivity_mass_in_electron_masses": {"300 K": [0.16, 0.17, 0.33, null], "600 K": [0.2, 0.22, 0.33, null], "900 K": [0.26, 0.28, 0.35, null]}, "seebeck_mass_in_electron_masses": {"300 K": [0.15, 0.16, 0.61, null], "600 K": [0.21, 0.25, 0.62, null], "900 K": [0.37, 0.41, 0.67, null]}, "highest_power_factor_over_relaxation_time_1e10_W_per_m_K2_s": {"300 K": 7.8, "600 K": 25, "900 K": 47}, "doping_at_that_power_factor_per_cm3": {"300 K": 3e+20, "600 K": 4e+20, "900 K": 5e+20}, "seebeck_coefficient_at_that_power_factor_microvolt_per_K": {"300 K": -58, "600 K": -96, "900 K": -114}, "with_a_coefficient_of_at_least_100_microvolt_per_K": {"highest_power_factor_over_relaxation_time_1e10_W_per_m_K2_s": {"300 K": 1.6, "600 K": 25}, "doping_at_that_power_factor_per_cm3": {"300 K": 5e+18, "600 K": 3e+20}, "seebeck_coefficient_at_that_power_factor_microvolt_per_K": {"300 K": -133, "600 K": -101}}, "gap_of_these_bands_eV": 1.87}, "ground_state": {"method": "r²SCAN", "program": "dft", "energy_above_hull_meV_per_atom": 0, "magnetic_order": "none"}, "notes_on_the_results": {"notes": ["The bands have a gap of 1.87 eV, against a gap of 1.87 eV without spin–orbit coupling.", "Within 0.3 eV of their bottom, the conduction bands have minima at Γ (one valley), at Γ (one valley, 0.21 eV higher) and at Γ (one valley, shared by 2 bands, 0.23 eV higher).", "A null Seebeck coefficient at one doping is where the Fermi level would lie over 0.5 eV beyond the gap, which wasn't calculated.", "The highest power factor is sought among the dopings of 10¹⁷ to 10²¹ per cm³ that give the coefficient the carriers' own sign, and leave the Fermi level within 0.5 eV of the gap. At 300 and 600 K its coefficient is under 100 μV/K in size, so the carriers' own conduction of heat would leave a poor thermoelectric."], "on_the_method": {"known_error": "In our only tests with gaps over 1 eV in r²SCAN, on three oxides and TiCoSb, whose gaps reach 2.2 eV, it fell short of all 14 measured coefficients, typically by a third."}}, "run_times": {"this_property": ["r²SCAN+SOC single point with band energies, 4 runs (14 atoms, 3×3×3 k-mesh): from 7 s (bands at 7 k-points) to 31 s (bands at 107 k-points) on 16 vCPUs (AMD EPYC), summing to 68 s.", "BoltzTraP2, band interpolation and Boltzmann transport (14 atoms, 16 bands, 161 irreducible k-points): 6 s on 4 vCPUs (Intel Xeon).", "BoltzTraP2, band interpolation and search for valleys (14 atoms, 16 bands, 161 irreducible k-points): 8 s on 4 vCPUs (Intel Xeon).", "Together these used 19 vCPU-minutes."]}}